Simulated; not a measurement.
{"formula": "VZn2In", "space_group": "P4/mmm", "property": "Bader charges", "method": {"name": "r²SCAN, with Bader's analysis of the density", "program": "our DFT code", "known_error": "In our tests on over 100 crystals, our DFT code's and VASP's mean charges of an element differed by 0.01 e in the median, and by about 0.3 e at most, in perchlorates, where our DFT code's match a calculation with all the electrons."}, "notes": ["A Bader charge is not an oxidation state: in a salt it's usually smaller, and in an alloy it also counts how the atoms share the space.", "Our own script averages the atoms' charges, and gives any maximum of the density on a bond between two like atoms of a non-metal or metalloid to those atoms.", "Electrons between the atoms, as in an electride, count as an atom's unless the density has a maximum there.", "The remaining notes are on the crystal's structure and ground state.", "r²SCAN can give a metal moments that are too large, or that the real one lacks, and can choose the wrong order."], "values": {"mean_charges_e": {"V": 0.79, "Zn": -0.27, "In": -0.25}, "mean_basin_volumes_Å3": {"V": 12.8, "Zn": 15.7, "In": 19.8}}, "structure": {"cell": {"a": 4.02, "c": 3.95}, "sites": [["V", "1a", 0, 0, 0], ["Zn", "2e", 0, 0.5, 0.5], ["In", "1c", 0.5, 0.5, 0]], "relaxed_in": "r²SCAN", "starting_structure": "a calculated one from the Alexandria database"}, "ground_state": {"method": "r²SCAN", "program": "our DFT code", "energy_above_hull_meV_per_atom": 80, "magnetic_order": "antiferromagnetic"}, "run_times": {"this_property": ["Our DFT code, r²SCAN single point with Bader charges (8 atoms, 648 k-points, spin-polarised): 56 s on 4 vCPUs (AMD EPYC)."]}}